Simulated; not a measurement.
{"formula": "Tl2CeNp2Se6", "space_group": "C2/m", "property": "effective masses", "method": {"name": "r²SCAN+rVV10 without spin–orbit coupling or phonons, as the bare bands' conductivity masses, averaged over each edge's carriers at 300 K", "program": "The DFT code and BoltzTraP2 26.3.1", "known_error": "Our tests don't cover masses that fail their checks, or that are from a gap under 0.1 eV."}, "notes": ["In reality an actinide's 5f bands are much changed by spin–orbit coupling and by correlation, which are left out, so the figures for any edge that is made of them are only a rough guide.", "The remaining notes are on the crystal's structure and ground state.", "r²SCAN leaves the 4f electron of trivalent Ce at the Fermi level, which can make an insulator a metal. A partly filled 4f shell has several states in r²SCAN, and a calculation can end in one that is up to 0.1 eV per atom above the lowest.", "A partly filled 5f shell has several states in r²SCAN, and a calculation can end in one that is up to 0.1 eV per atom above the lowest, with another gap and another ranking of the magnetic orders.", "The ground state's moments on neptunium are the spins alone, without the orbital moments that spin–orbit coupling brings. The real moments on neptunium, and their order, may be quite different, or they may vanish.", "r²SCAN puts the filled 5f levels of neptunium too high and the empty ones too low, so the real gap may be much wider than r²SCAN's.", "r²SCAN+rVV10 can choose the wrong magnetic order, or give one to a crystal that really has none."], "caution": "Some of these results are doubtful; see the notes after them.", "values": {"electron_mass_mₑ": null, "hole_mass_mₑ": null}, "structure": {"cell": {"a": 7.325, "b": 12.765, "c": 7.958, "beta": 107.57}, "sites": [["Tl", "4g", 0, 0.1659, 0], ["Ce", "2c", 0, 0, 0.5], ["Np", "4h", 0, 0.3343, 0.5], ["Se", "4i", 0.268, 0, 0.2911], ["Se", "8j", 0.2374, 0.1695, 0.7066]], "relaxed_in": "r²SCAN+rVV10", "starting_structure": "a calculated one from the Alexandria database"}, "ground_state": {"method": "r²SCAN+rVV10", "program": "dft", "energy_above_hull_meV_per_atom": 43, "magnetic_order": "ferromagnetic"}, "notes_on_the_results": {"notes": ["Carrier masses, by BoltzTraP2 on the DFT code's bands in r²SCAN+rVV10 without spin–orbit coupling, whose gap is 0.05 eV. They are averaged over the carriers in all of a band edge's valleys at 300 K, with one relaxation time. Below, k is in the reciprocal axes of the conventional cell. The figures in these notes are only a guide, and aren't given as values.", "Electrons, whose edge lies at the zone-boundary point k = (0, 1, 0.5): 0.68 mₑ along a, 0.69 along b and 46.7 normal to the ab plane, with a harmonic mean of 1.02. Their density-of-states mass, that of one band with both spins which would hold as many carriers as all their valleys do, is 1.29 mₑ. At the edge's own wavevector, the next band of its spin lies 0.38 eV higher. Among the states within 0.1 eV of the edge, that vertical distance falls to about 0.17 eV. The other spin's edge lies about 0.95 eV higher.", "Holes, whose edge lies at a point near k = (0.38, 0.21, −0.08): 0.82 mₑ at 6° from a, 3.89 at 6° from the normal to the ab plane and 15.2 along b, with a harmonic mean of 1.94. Their density-of-states mass, that of one band with both spins which would hold as many carriers as all their valleys do, is 3.32 mₑ. At the edge's own wavevector, the next band of its spin lies 0.15 eV lower. Among the states within 0.1 eV of the edge, that vertical distance falls to about 0.02 eV. The other spin's edge lies about 0.64 eV lower.", "With a gap under 0.1 eV the masses are unsure, since a slight error in the levels could close it, or change a light mass greatly."]}, "run_times": {"this_property": ["r²SCAN+rVV10 single point with band energies, 7 runs (11 atoms, 294 k-points, spin-polarised): from 20 min (bands at 247 k-points) to 29 min (bands at 320 k-points) on 16 vCPUs (Intel Xeon), summing to 2.8 h.", "BoltzTraP2, band interpolation and Boltzmann transport (11 atoms, 9 bands, 732 irreducible k-points): 27 s on 4 vCPUs (AMD EPYC).", "Together these used 45 vCPU-hours."]}}